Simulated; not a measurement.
{"formula": "Ca4Ir8As7", "space_group": "P2_1/m", "property": "Mössbauer parameters", "of": {"nucleus": "193Ir"}, "method": {"name": "r²SCAN", "program": "dft", "known_error": "These runs use's own PAW data, which differ from the ground state's."}, "notes": ["Spin–orbit coupling is left out, which can move the gradients at and beside Ir. In our tests it moved some heavy elements' by next to nothing, and Bi's in Bi₂Se₃ by over half.", "Where the asymmetry is near 1, the signs and Vzz's axis say little.", "The line was fitted to shifts from −2.26 to +0.26 mm/s, so one outside that range may be further off."], "structure": {"cell": {"a": 12.969, "b": 4.08, "c": 13.518, "beta": 98.28}, "sites": [["Ca", "2e", 0.0146, 0.25, 0.2094], ["Ca", "2e", 0.601, 0.25, 0.7029], ["Ca", "2e", 0.7139, 0.25, 0.0665], ["Ca", "2e", 0.7884, 0.25, 0.394], ["Ir", "2e", 0.0551, 0.25, 0.4521], ["Ir", "2e", 0.1646, 0.25, 0.7707], ["Ir", "2e", 0.2214, 0.25, 0.0997], ["Ir", "2e", 0.421, 0.25, 0.5019], ["Ir", "2e", 0.4854, 0.25, 0.9272], ["Ir", "2e", 0.5545, 0.25, 0.2198], ["Ir", "2e", 0.8417, 0.25, 0.639], ["Ir", "2e", 0.9246, 0.25, 0.9724], ["As", "2e", 0.0304, 0.25, 0.6282], ["As", "2e", 0.1089, 0.25, 0.9345], ["As", "2e", 0.2443, 0.25, 0.4202], ["As", "2e", 0.3477, 0.25, 0.7799], ["As", "2e", 0.4041, 0.25, 0.0851], ["As", "2e", 0.5599, 0.25, 0.3987], ["As", "2e", 0.809, 0.25, 0.8106]], "relaxed_in": "r²SCAN", "starting_structure": "a measured one from the Crystallography Open Database"}, "values": {"sites": {"Ir1": {"isomer_shift_mm_per_s": -1.04, "quadrupole_splitting_mm_per_s": 1.19, "Vzz_1e21_V_per_m2": 7.73, "asymmetry": 0.04, "Vzz_axis": "at 41° to its shortest bond (to As)"}, "Ir2": {"isomer_shift_mm_per_s": 0.35, "quadrupole_splitting_mm_per_s": 5.6, "Vzz_1e21_V_per_m2": 35.8, "asymmetry": 0.29, "Vzz_axis": "along b"}, "Ir3": {"isomer_shift_mm_per_s": -0.71, "quadrupole_splitting_mm_per_s": 1.58, "Vzz_1e21_V_per_m2": 9.09, "asymmetry": 0.89, "Vzz_axis": "towards a neighbouring As"}, "Ir4": {"isomer_shift_mm_per_s": -0.55, "quadrupole_splitting_mm_per_s": 0.55, "Vzz_1e21_V_per_m2": 3.53, "asymmetry": 0.34, "Vzz_axis": "towards a neighbouring As"}, "Ir5": {"isomer_shift_mm_per_s": -1.02, "quadrupole_splitting_mm_per_s": 1.22, "Vzz_1e21_V_per_m2": 7.7, "asymmetry": 0.43, "Vzz_axis": "at 62° to its shortest bond (to As)"}, "Ir6": {"isomer_shift_mm_per_s": -0.23, "quadrupole_splitting_mm_per_s": 2.29, "Vzz_1e21_V_per_m2": 13.6, "asymmetry": 0.78, "Vzz_axis": "along a"}, "Ir7": {"isomer_shift_mm_per_s": -0.41, "quadrupole_splitting_mm_per_s": -1.6, "Vzz_1e21_V_per_m2": -9.76, "asymmetry": 0.62, "Vzz_axis": "along b"}, "Ir8": {"isomer_shift_mm_per_s": -0.98, "quadrupole_splitting_mm_per_s": 0.86, "Vzz_1e21_V_per_m2": 5.32, "asymmetry": 0.54, "Vzz_axis": "at 56° to its shortest bond (to As)"}}, "mean_isomer_shift_mm_per_s": -0.57}, "ground_state": {"method": "r²SCAN", "program": "dft", "energy_above_hull_meV_per_atom": 0, "magnetic_order": "none"}, "notes_on_the_results": {"notes": ["The parameters are for atoms at rest. Velocities are for the γ ray of 73 keV. The splitting has the sign of eQVzz, for the ground level's tabulated quadrupole moment Q of +751 mb (Stone, IAEA, INDC(NDS)-0833, 2021). A site's number counts its element's sites in the structure's order.", "By Löwdin's projections in the DFT code, Ir2's d orbitals hold 8.28 electrons, and dxy + dx²−y² − (dxz + dyz)/2 − dz² is −0.28, with z along the axis of Vzz; Ir6's d orbitals hold 8.14 electrons, and dxy + dx²−y² − (dxz + dyz)/2 − dz² is −0.18, with z along the axis of Vzz; Ir7's d orbitals hold 8.13 electrons, and dxy + dx²−y² − (dxz + dyz)/2 − dz² is +0.05, with z along the axis of Vzz. These counts move charge from anions to cations, so they compare only between sites with like neighbours, and to about 0.03 electron. A positive imbalance makes Vzz more positive, but uneven p orbitals, which aren't counted, often outweigh it.", "The isomer shift is against Ir metal, from the density at the nucleus by a straight line that is fitted to the measured shifts of 7 sites. So few sites make the known error itself unsure, and five of them are complex ions, which we calculated in salts of our own choice."]}, "run_times": {"this_property": ["r²SCAN single point with electric field gradients (38 atoms, 144 k-points): 2.3 min on 16 vCPUs (Intel Xeon).", "r²SCAN single point with electric field gradients on a coarser k-mesh as a check (38 atoms, 84 k-points): 2.0 min on 16 vCPUs (Intel Xeon).", "r²SCAN single point (38 atoms, 126 k-points): 2.0 min on 16 vCPUs (AMD EPYC).", "Together these used 1.7 vCPU-hours."]}}